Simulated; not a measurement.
{"formula": "C4H6AgN3", "space_group": "I-42d", "property": "point defect", "of": {"defect": "O on N's site", "site": ["N", "8d", 0.0233, 0.25, 0.125]}, "method": {"name": "r²SCAN+rVV10 supercell at one k-point, searched from several starting structures in PBEsol, corrected for its size, and set against HSE06's band edges", "program": "VASP 6.6.1, with our DFT code for the band edges and the permittivity, and pydefect 0.10.1 for the correction"}, "notes": ["Charges from +1 to −3 were calculated, in a supercell of 112 atoms whose images lie 9.8 Å apart. There, at one mean-value k-point, away from Γ, VASP relaxed 18 defect structures with PBEsol, and then, with r²SCAN+rVV10, the best at each charge that the defect held. A relaxation stops, often at its first step in the second functional, once it is predicted to gain under 4 meV more in the first or 8 meV in the second, and that gain is counted. One that runs out of steps may have up to 50 meV left. The size correction (after Kumagai and Oba) uses a static permittivity of 3.3 to 4.2 by axis. Of two sites it is on the one that is lowest at a charge of +1, by 0.64 eV in PBEsol. Its other charges were started only there, and on another site its levels may differ.", "Only the nearest neighbours are listed, so longer bonds may be left out.", "The remaining notes are on the crystal's structure and ground state.", "The gap in r²SCAN+rVV10 is typically 20 to 30% too narrow, by our tests."], "caution": "Some of these results are doubtful; see the notes after them.", "structure": {"cell": {"a": 14.864, "c": 4.901}, "sites": [["Ag", "8d", 0.1836, 0.25, 0.125], ["C", "16e", 0.0027, 0.639, 0.5018], ["C", "16e", 0.0325, 0.7025, 0.2869], ["N", "8d", 0.0233, 0.25, 0.125], ["N", "16e", 0.1183, 0.7194, 0.2301], ["H", "16e", 0.0483, 0.17, 0.6186], ["H", "16e", 0.0278, 0.0789, 0.8372], ["H", "16e", 0.0597, 0.619, 0.6281]], "relaxed_in": "r²SCAN+rVV10", "starting_structure": "a measured one from the Crystallography Open Database"}, "values": {"stable_charges": null, "transition_levels": null, "formation_energy_with_fermi_level_at_valence_band_top_eV": null, "formation_energy_with_fermi_level_in_mid_gap_eV": null}, "ground_state": {"method": "r²SCAN+rVV10", "program": "our DFT code", "energy_above_hull_meV_per_atom": 179, "magnetic_order": "none"}, "notes_on_the_results": {"notes": ["The band edges are HSE06's, by our DFT code, 4.3 eV apart. Aligned by the mean electrostatic potential, HSE06's valence-band top lies 0.71 eV below r²SCAN+rVV10's, and its conduction-band bottom 0.47 eV above r²SCAN+rVV10's, whose gap is 3.10 eV with the supercell's settings. Unless it is said below, a deep level stays put while those edges move, so its depth changes by that edge's shift.", "The defect's levels aren't settled, since at a charge of −1 and −2 the whole cell rearranged. Started from the same rearrangement, the perfect supercell gains nothing that matters in PBEsol, so the rearrangement is the defect's own, and reaches too far for this cell.", "The study goes on without counting those runs of the defect, so none of the numbers below is settled. That leaves no calculated state at a charge of −1 and −2, though one there may be stable. It may lie far lower, so any formation energy below may be far too high, and any charge beyond those that were calculated is a guess. As the Fermi level rises through the gap, the defect's charge goes from +1 to 0. (+1/0) lies 2.73 eV above the valence-band top and 1.55 eV below the conduction-band bottom. A missing state could only deepen the donor level.", "At a charge of +1, it has 2 C at 1.36 Å, where N had 2 C at 1.35 Å. At a charge of 0, with one unpaired electron and 68% of the atoms' spin on two C and one O, it has 2 C at 1.41 Å, where N had 2 C at 1.35 Å.", "Formation energy, not settled: 2.81 eV with the Fermi level in mid-gap (0.67 eV at the valence-band top and 3.40 eV at the conduction-band bottom), with chemical potentials, counted from the elements at 0 K, of −2.56 eV for O and −0.13 eV for N, in equilibrium with elemental C, solid NH₃ from the Materials Project, solid C₃H₆N₆ and solid NH₄CH₂O₂N from the Materials Project. By these energies the crystal can't form from H₂ and N₂ at 1000 K and 1 bar (−0.71 eV for H and −1.03 eV for N), so, of the growths that its competing phases allow, the one that needs the least of those gases is taken, whether or not it is the best. These energies put the crystal 179 meV per atom above its competing phases of other formulas, so it is taken as level with them, which narrows the chemical potentials' range or fixes them.", "At a charge of 0 the defect can capture a hole from the valence-band top, which frees 2.73 eV. Its luminescence isn't settled, since its levels aren't, so these numbers are only for information. The atoms then move, by 2.7 amu^½ Å in mass-weighted distance, and give 0.38 eV to phonons, so the emission peaks at 2.34 eV. Of that relaxation, 0.13 eV is the correction for the cell's size, mostly for the ions' polarisation beyond it. The motion and its forces are only those within the cell. By the forces that set off that motion, the phonons' mean energy is 117 meV, and so the Huang–Rhys factor is 3.3. That makes the band 0.50 eV wide at half its height in the cold, and 0.50 eV at 300 K. The two states' parabolas cross 3.6 eV up, which is the classical barrier to capture without light. Any error in HSE06's gap passes into these energies.", "At a charge of −1, −2 and −3 at least one starting structure didn't settle, or rearranged the whole cell, and is left out.", "These further numbers aren't settled. States at a charge of −1 and −2 aren't counted, since the whole cell rearranged. If they are counted, then by r²SCAN+rVV10's own states, at +1, 0, −1 and −2, (+1/−1) lies 1.64 eV below the conduction-band bottom, and (−1/−2) lies 0.14 eV below the conduction-band bottom.", "The remaining notes are on the crystal's structure and ground state.", "Its volume ends 7% smaller than in the measured structure from which it began.", "Learned potentials relaxed some other structures of this formula and put them higher, and DFT didn't calculate them, so one may still be lower."], "on_the_method": {"known_error": "Twenty donors' levels were 0.15 eV from measured ones on average, but the seven deeper than 0.1 eV were 0.4 off and the worst 1.4; formation energies were 0.5 eV off for Schottky and Frenkel pairs, nearly all in halides, and a like calculation of neutral oxygen vacancies was 0.8 eV off."}}, "run_times": {"this_property": ["Our DFT code, r²SCAN single point (56 atoms, 24 k-points): 21 s on 4 vCPUs (AMD EPYC).", "Our DFT code, r²SCAN single point (56 atoms, 81 k-points): 20 s on 16 vCPUs (AMD EPYC).", "Our DFT code, r²SCAN single point with band energies, 2 runs (56 atoms, 24 k-points): 15 s (bands at 9 k-points) and 26 s (bands at 22 k-points) on 16 vCPUs (AMD EPYC).", "Our DFT code, HSE06 single point (56 atoms, 24 k-points): 3.0 min on 16 vCPUs (AMD EPYC).", "Our DFT code, r²SCAN single point with band energies (56 atoms, 40 k-points, bands at 4 k-points): 13 s on 16 vCPUs (AMD EPYC).", "Our DFT code, r²SCAN DFPT Γ-point phonons, permittivity and Born charges with their ground state (56 atoms, 24 k-points, further k-points of its own for the field's response): 2.2 min on 16 vCPUs (AMD EPYC).", "pydefect, finite-size charge corrections, 22 runs: 2 to 4 s each on 4 vCPUs, summing to 54 s.", "Its runs, timed or not, include those on the perfect crystal, and any on an element, but not those behind its hull of competing phases."]}}